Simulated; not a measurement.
{"formula": "MnFe2Ru", "space_group": "F-43m", "property": "altermagnetism and spin splitting", "method": {"name": "r²SCAN", "program": "dft", "known_error": "Its classing of a given order agreed with a second analysis for all 137 antiferromagnets in our tests, so it is as sure as the calculated order and structure."}, "notes": ["These values belong to the calculated collinear order, which may well not be the real one, and another order would have others.", "The remaining notes are on the crystal's structure and ground state.", "r²SCAN puts the magnetic metals Cr, Fe and Co too low in energy beside many of their compounds, so one that has been made can seem unstable, most of all where that element is among its competing phases.", "r²SCAN can give a metal moments that are too large, or that the real one lacks, and can choose the wrong order."], "caution": "The crystal's structure or ground state is in some doubt; see the notes after the results.", "structure": {"cell": {"a": 5.903}, "sites": [["Mn", "4a", 0, 0, 0], ["Fe", "4b", 0.5, 0.5, 0.5], ["Fe", "4c", 0.25, 0.25, 0.25], ["Ru", "4d", 0.75, 0.75, 0.75]], "relaxed_in": "r²SCAN", "starting_structure": "a calculated one from the Alexandria database"}, "values": {"is_altermagnet": false, "largest_spin_moment_within_a_sphere_μB": 3.39}, "ground_state": {"method": "r²SCAN", "program": "dft", "energy_above_hull_meV_per_atom": 120, "magnetic_order": "antiferromagnetic"}, "notes_on_the_results": {"notes": ["In the calculated order, spins are opposed in 1/4 of the Fe1–Fe2 pairs at 2.56 Å and in 1/4 of the Fe2–Mn pairs at 2.56 Å. An element's sites are numbered as they come in the structure. The real crystal's pattern can be another.", "It isn't an altermagnet, since a translation takes one spin's atoms to the other's, which makes the two spins' bands the same at every k-point. None of the orders that were searched is one.", "The remaining notes are on the crystal's structure and ground state.", "The crystal's relaxation moved far from the starting structure.", "The crystal's relaxation began in space group I-4m2 with 4 atoms in the primitive cell, and ended within 0.03 Å of the higher symmetry of space group F-43m.", "In its magnetic order, a distortion strains the crystal by up to 1.5% and shifts atoms by up to 0.03 Å, which is averaged out in the structure that is given."]}}